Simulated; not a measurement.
{"formula": "TiSi2", "space_group": "Cmcm", "property": "Raman spectrum", "method": {"name": "harmonic modes at Γ, from force constants by perturbation theory in r²SCAN", "program": "The DFT code, with our own scripts for the modes and their symmetries", "known_error": "In our tests on 8 metals, half of 23 measured Raman lines were met within 2.1%, but three were 13 to 15% off."}, "notes": ["The lines' areas aren't calculated.", "The k-points can move a metal's low modes far: in our tests a denser mesh raised one by half in one metal, and made a large imaginary one real in another."], "caution": "Some of these results are doubtful; see the notes after them.", "structure": {"cell": {"a": 3.526, "b": 13.509, "c": 3.567}, "sites": [["Ti", "4c", 0, 0.1032, 0.25], ["Si", "4c", 0, 0.4417, 0.25], ["Si", "4c", 0, 0.7504, 0.25]], "relaxed_in": "r²SCAN", "starting_structure": "a calculated one from the Materials Project"}, "values": {"lines_allowed_by_symmetry": 9, "strongest_line_cm-1": null, "strongest_line_percent_of_area": null, "strongest_line_efficiency_1e-9_per_cm_per_sr": null, "total_efficiency_1e-9_per_cm_per_sr": null, "lines": [{"frequency_cm-1": 199, "symmetry": "B1g", "kinetic_energy_and_motion": "Ti 61%, Si 39%"}, {"frequency_cm-1": 234, "symmetry": "B3g", "kinetic_energy_and_motion": "Ti 88%"}, {"frequency_cm-1": 281, "symmetry": "Ag", "kinetic_energy_and_motion": "Si 100%"}, {"frequency_cm-1": 309, "symmetry": "Ag", "kinetic_energy_and_motion": "Ti 99%"}, {"frequency_cm-1": 346, "symmetry": "B1g", "kinetic_energy_and_motion": "Si 100%; stretches Si–Si"}, {"frequency_cm-1": 352, "symmetry": "B3g", "kinetic_energy_and_motion": "Si 99%; stretches Si–Si"}, {"frequency_cm-1": 352, "symmetry": "B1g", "kinetic_energy_and_motion": "Si 61%, Ti 39%"}, {"frequency_cm-1": 355, "symmetry": "Ag", "kinetic_energy_and_motion": "Si 99%; stretches Si–Si"}, {"frequency_cm-1": 474, "symmetry": "B3g", "kinetic_energy_and_motion": "Si 89%; stretches Si–Si"}], "optical_modes_by_where_symmetry_allows_them": {"Raman": "3Ag + 3B1g + 3B3g", "infrared": "2B1u + 2B2u + 2B3u"}}, "ground_state": {"method": "r²SCAN", "program": "dft", "energy_above_hull_meV_per_atom": 0, "magnetic_order": "none"}, "notes_on_the_results": {"notes": ["In r²SCAN the crystal has no gap, so any laser would be in resonance.", "A separate calculation of its harmonic spectrum, by frozen waves, found no imaginary mode at its own wavevectors."]}, "run_times": {"this_property": ["r²SCAN DFPT Γ-point phonons with their ground state (6 atoms, 1,050 k-points): 5.6 min on 16 vCPUs (AMD EPYC)."]}}